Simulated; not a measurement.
{"formula": "Al5C3N", "space_group": "P6_3/mmc", "property": "point defect", "of": {"defect": "N on C's site", "site": ["C", "4f", "1/3", "2/3", 0.14]}, "method": {"name": "r²SCAN supercell at one k-point, searched from several starting structures in PBEsol, relaxed in VASP, given its energies by single points in our DFT code, corrected for its size, and set against HSE06's band edges", "program": "VASP 6.6.1 for the supercells' structures, with our DFT code for their energies, our DFT code for the band edges and the permittivity, and pydefect 0.10.1 for the correction", "known_error": "This sort of defect wasn't checked systematically, but donors' levels deeper than 0.1 eV were 0.4 eV from measured ones on average, and anion vacancies' 0.6 eV; formation energies were 0.5 eV off for Schottky and Frenkel pairs, nearly all in halides, and a like calculation of neutral oxygen vacancies was 0.8 eV off. All those tests but the oxygen vacancies' had VASP's energies for the supercells, and not our DFT code's. The cells weren't relaxed again in our DFT code, which would usually change the energies only slightly."}, "notes": ["Charges from +1 to −1 were calculated, in a supercell of 126 atoms whose images lie 8.8 Å apart. There, at one mean-value k-point, away from Γ, VASP relaxed nine defect structures with PBEsol, and then, with r²SCAN, the best at each charge that the defect held. A relaxation stops, often at its first step in the second functional, once it is predicted to gain under 4 meV more in the first or 8 meV in the second, and that gain is counted. One that runs out of steps may have up to 50 meV left. The size correction (after Kumagai and Oba) uses a static permittivity of 14 to 25 by axis. Of two sites it is on the one that is lowest at a charge of +1, by 1.96 eV in PBEsol. Its other charges were started only there, and on another site its levels may differ.", "Aligned by the mean electrostatic potential, HSE06's valence-band top lies 0.53 eV below r²SCAN's, and its conduction-band bottom 0.05 eV below r²SCAN's, whose gap is 1.84 eV with the supercell's settings. Unless it is said below, a deep level stays put while those edges move, so its depth changes by that edge's shift.", "Only the nearest neighbours are listed, so longer bonds may be left out.", "The remaining notes are on the crystal's structure and ground state.", "A measured crystal that otherwise matches it is reported with a distortion to a lower symmetry, which the calculated one lacks.", "The gap in r²SCAN is typically 20 to 30% too narrow, by our tests."], "caution": "Some of these results are doubtful; see the notes after them.", "values": {"host_band_gap_eV": 2.32, "stable_charges": [1, 0], "further_charges_may_be_stable": true, "transition_levels": [{"charges": "+1/0", "above_valence_band_eV": 2.3, "below_conduction_band_eV": 0.02, "kind": "shallow donor"}], "formation_energy_with_fermi_level_at_valence_band_top_eV": {"+1": -1.53, "0": 0.77}, "formation_energy_with_fermi_level_in_mid_gap_eV": -0.37, "growth_for_these_energies": {"favours_the_defect": "most", "chemical_potentials_from_elements_at_0_K_eV": {"N": -3.26, "C": -0.51}, "in_equilibrium_with": ["the phases into which the crystal would decompose, in its place", "elemental Al", "solid AlN from the Materials Project"]}, "opposite_growth": {"chemical_potentials_from_elements_at_0_K_eV": {"N": -2.88, "C": 0.0}, "in_equilibrium_with": ["the phases into which the crystal would decompose, in its place", "elemental C", "solid Al₄C₃ from the Materials Project"], "adds_to_formation_energy_eV": 0.13}}, "structure": {"cell": {"a": 3.328, "c": 20.806}, "sites": [["Al", "2c", "1/3", "2/3", 0.25], ["Al", "4e", 0, 0, 0.1541], ["Al", "4f", "1/3", "2/3", 0.0479], ["C", "2a", 0, 0, 0], ["C", "4f", "1/3", "2/3", 0.14], ["N", "2b", 0, 0, 0.25]], "relaxed_in": "r²SCAN", "starting_structure": "a measured one from the Crystallography Open Database"}, "ground_state": {"method": "r²SCAN", "program": "our DFT code", "energy_above_hull_meV_per_atom": 47, "magnetic_order": "none"}, "notes_on_the_results": {"notes": ["The formation energies and levels are from single points in our DFT code with r²SCAN, at the same k-point, on the structures that VASP relaxed: the perfect cell's and the defect's at a charge of +1. The elements' energies are our DFT code's too, as the chemical potentials are. The structures, the spins, the orbitals that decide which states count and the band masses are VASP's. So are r²SCAN's own gap and band edges above.", "The level (+1/0) is shallow: no deeper state of its electron was found by a search that began in PBEsol, and a hydrogen-like model with a calculated band mass of 0.36 free-electron masses binds it by roughly 0.017 eV.", "At a charge of +1, it has 4 Al at 1.86 to 1.93 Å, where C had 5 Al at 1.92 to 2.29 Å (of which 1 Al is now 2.73 Å away).", "These energies put the crystal 47 meV per atom above its competing phases of other formulas, so it is taken as level with them, which narrows the chemical potentials' range or fixes them.", "At a charge of −1 the extra electrons spread widely from each of the search's usual starting structures that settled in PBEsol, whose conduction band lies too low. So four distorted starting structures were relaxed again at a k-point where that band lies 0.92 eV higher. None gave a settled structure with those electrons localised in the gap. A DX centre isn't ruled out.", "N₂ is taken as no richer than at 1000 K and 1 bar, and all else is at 0 K. With the Fermi level less than 1.53 eV above the valence-band top its energy is below zero, so it would form until it had pushed the Fermi level back.", "The remaining notes are on the crystal's structure and ground state.", "The crystal's relaxation began in space group P6_3mc with 18 atoms in the primitive cell, and ended within 0.03 Å of the higher symmetry of space group P6_3/mmc."]}, "run_times": {"this_property": ["Our DFT code, r²SCAN single point, 3 runs: from 6 s (18 atoms, 98 k-points) to 49 s (126 atoms, 1 k-point, charged cell) on 4 vCPUs, summing to 76 s.", "Our DFT code, HSE06 single point with band energies (18 atoms, 98 k-points, bands at 1 k-point): 44 s on 16 vCPUs (AMD EPYC).", "Our DFT code, r²SCAN single point with band energies (18 atoms, 162 k-points, bands at 4 k-points): 10 s on 4 vCPUs (AMD EPYC).", "Our DFT code, r²SCAN DFPT Γ-point phonons, permittivity and Born charges with their ground state (18 atoms, 128 k-points, further k-points of its own for the field's response): 25 s on 16 vCPUs (AMD EPYC).", "pydefect, finite-size charge corrections, 8 runs: 2 s each on 4 vCPUs (Intel Xeon), summing to 16 s.", "Its runs, timed or not, include those on the perfect crystal, and any on an element, but not those behind its hull of competing phases."]}}